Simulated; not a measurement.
{"formula": "Rb2Co3Se4", "space_group": "Fmmm", "property": "band gap", "method": {"name": "HSE06, without phonons or spin–orbit coupling", "program": "dft", "known_error": "In our tests on 44 magnetic insulators of 3d metals, HSE06 missed the measured gap, mostly an edge of absorption, by 0.7 eV on average, and was usually too wide."}, "notes": ["Whether the gap is direct is judged in the zone of the magnetic cell, which is twice as large as the crystal's primitive cell and folds its bands.", "HSE06 can open a false gap in a magnetic chalcogenide, pnictide or intermetallic compound of V, Cr, Fe, Co or Ni that is really a metal, or make a real gap far too wide: in one of our tests three times the measured one.", "The remaining notes are on the crystal's structure and ground state.", "r²SCAN+rVV10 can choose the wrong magnetic order, or give one to a crystal that really has none."], "caution": "The crystal's structure or ground state is in some doubt; see the notes after the results.", "structure": {"cell": {"a": 5.959, "b": 10.229, "c": 13.994}, "sites": [["Rb", "8i", 0, 0, 0.3432], ["Co", "4a", 0, 0, 0], ["Co", "8e", 0.25, 0.25, 0], ["Se", "16m", 0, 0.1669, 0.112]], "relaxed_in": "r²SCAN+rVV10", "starting_structure": "a calculated one from the Alexandria database"}, "values": {"band_gap_eV": 2.01, "gap_type": "indirect", "least_direct_gap_eV": 2.38}, "ground_state": {"method": "r²SCAN+rVV10", "program": "dft", "energy_above_hull_meV_per_atom": 67, "band_gap_eV": 1.1, "magnetic_order": "antiferromagnetic", "kind_of_order_is_decided_in_this_method": false}, "notes_on_the_results": {"notes": ["The remaining notes are on the crystal's structure and ground state.", "The crystal lies 67 meV per atom above another structure of this formula, one built by analogy with a form of Rb₂Mn₃Se₄, in space group Ibam.", "The magnetic order is undecided, since the lowest states are too close to rank with confidence.", "The gap depends on the order: in r²SCAN+rVV10 and on the same k-points, another state, with a net moment of 3.0 μB per formula unit, has a gap that is 0.15 eV narrower."]}, "run_times": {"this_property": ["HSE06 single point with band energies (18 atoms, 24 k-points, bands at 8 k-points, spin-polarised): 4.3 min on 16 vCPUs (Intel Xeon)."]}}